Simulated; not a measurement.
{"step": "CH2C(CH2)NCCH2* → CH2C(CH2)N* + CH2C*", "face": "θ-CuAl₂(001)", "about": "Part of a network of reactions for the thermal atomic layer deposition of CuAl2 on itself. The slab was cut from the crystal at rev-vdW-DF2's lattice (a = 6.044, c = 4.870 Å), and is 7.1 Å thick, with its lowest 55% of atoms held and Al outermost. In rev-vdW-DF2 it had the lowest surface energy of 29 endings of 9 low-index faces that aren't polar, each in its smallest cell, at chemical potentials midway between those of the film's equilibria with its two neighbouring solids. In rev-vdW-DF2's tests of this slab with Cl, CO and an adatom, a finer k-mesh than the energies' moved an energy of adsorption by up to 0.07 eV (5.8%), a wider cell (where the site was the same) by 0.02 eV (1.8%), and more held layers by 0.10 eV (8.0%), where the percentages are of those energies' mean size. The film is taken to be this form of the crystal, though it may grow in another, or be amorphous.", "method": "Plane-wave PAW DFT in our DFT code. rev-vdW-DF2 made the structures and vibrations, from starts that learned potentials proposed, and r²SCAN+rVV10, optB88-vdW and RPBE are single points on those structures. optB88-vdW is close kin to rev-vdW-DF2, so their agreement shows little, and RPBE has no dispersion, so it binds large fragments too weakly. A star marks what is adsorbed. Each fragment is alone in its cell on a clean face, where a film that grows is crowded and rough. Energies are electronic, with no zero-point energy unless they say so. The slab is Al64Cu24, with its lowest 48 atoms held, in a cell of 1.46 nm² by 25 Å, with a dipole correction. Its k-mesh is 3×3 for structures and 3×3 for energies, which are extrapolated from a Gaussian smearing of 0.2 eV. Each energy had a search for lower electronic states. rev-vdW-DF2's also tested for a magnet, and the other methods have spin only where it found one. Wavenumbers are with the slab held still, so by the reduced mass the stretch of a bond to one of its atoms is too low, by up to about half where that atom is much the lighter. Reactants and products are each at their lowest found, and apart, from runs that aren't among those timed here. Atoms count as bonded within 1.22 times the sum of their covalent radii plus 0.1 Å, and hollows of different stacking aren't told apart.", "search": "The learned potential PET-MAD began 18 scans and 40 guesses with the bonds half made, and refined the lowest, which it also tried at 24 other places. Another learned potential climbed from 32 copies of the lowest tops. DFT tried 2 of the lowest paths, and a lower one may exist. Moves between sites and conformers are taken to be faster than the step. One calculator jumped between all these structures, which is the likely cause of any warning on its trajectory's energy.", "known_errors": ["Against 15 barriers of small molecules on Ru, Rh, Ir and NiAl, derived from measurements (three are those of functionals that match molecular beams, one of them RPBE), the mean absolute error was 0.41 eV (46% of the mean size) in rev-vdW-DF2, 0.50 (55%) in r²SCAN+rVV10, 0.35 (39%) in optB88-vdW and 0.16 (18%) in RPBE. On average rev-vdW-DF2 put the 7 from the gas 0.56 eV (77%) too low, the 5 splittings on the surface 0.29 eV (31%) too low and the 3 recombinations 0.28 eV (22%) too high. In rev-vdW-DF2, 29 differences between them of over 0.2 eV (0.87 on average) were 58% off, and 86% had the right sign. So rev-vdW-DF2 missed our pass mark (0.2 eV and 25%, with differences under 50% off and 85% right in sign). RPBE met it. Trends between faces are barely tested. No measured case had a halogen, a precursor or a large ligand, or was on Mo or a silicide.", "A random 162 steps were searched again on PET-MAD alone, about three times as hard and from another seed. In rev-vdW-DF2 its top was over 0.1 eV lower (about 14% of a typical barrier) in 24, and that much higher in 11. Only 10 of the lower ones were converged saddles that lead to the products, and those were at most 0.5 eV lower.", "As a test of the program alone, VASP made r²SCAN+rVV10 single points on the same structures for 1099 steps of smaller fragments without spin. Its barriers differed from our DFT code's by a mean 0.004 eV (0.6% of their mean size), and by at most 0.03."], "outcome": "The top is a saddle that was converged on DFT's forces, with a negative curvature along its mode. DFT relaxations from its two sides gave the structures before and after it. Those could stop at 0.05 eV/Å, so either may be a shelf and no true minimum.", "top_above_the_reactants_eV": {"rev-vdW-DF2": 1.11, "r²SCAN+rVV10": 1.37, "optB88-vdW": 1.08, "RPBE": 1.13, "range": "0.29 eV, 25% of their mean size (0.29 eV without RPBE)"}, "reaction_energy_eV": {"rev-vdW-DF2": -0.61, "r²SCAN+rVV10": -0.71, "optB88-vdW": -0.7, "RPBE": -0.63, "range": "0.10 eV, 15% of their mean size (0.10 eV without RPBE)", "signs": "agree"}, "rates": {"about": "By transition-state theory, at kT/h over the highest in free energy of the top and the two sides, with no tunnelling, diffusion or count of equivalent paths. Where two fragments meet, a constant is per site, and is to be multiplied by both coverages. The adsorbate's atoms vibrate harmonically on a rigid slab, with imaginary modes and those under 50 cm⁻¹ raised to that, which understates the entropy of what is loosely bound.", "°C": [200, 300, 400], "forward": {"rev-vdW-DF2_zero_point_change_to_the_top_eV": -0.1, "rev-vdW-DF2_prefactor_over_the_top_at_300_°C_per_s": "4.2e+12", "log10_rate_constant_per_s": {"rev-vdW-DF2": [1.9, 3.8, 5.2], "r²SCAN+rVV10": [-1.0, 1.4, 3.2], "optB88-vdW": [2.2, 4.0, 5.4], "RPBE": [1.6, 3.6, 5.0], "range": [3.2, 2.6, 2.2], "range_without_RPBE": [3.2, 2.6, 2.2]}}, "backward": {"rev-vdW-DF2_zero_point_change_to_the_top_eV": -0.03, "rev-vdW-DF2_prefactor_over_the_top_at_300_°C_per_s": "5.8e+12", "log10_rate_constant_per_s": {"rev-vdW-DF2": [-5.3, -2.1, 0.1], "r²SCAN+rVV10": [-9.1, -5.3, -2.6], "optB88-vdW": [-5.9, -2.6, -0.3], "RPBE": [-5.7, -2.5, -0.2], "range": [3.8, 3.2, 2.7], "range_without_RPBE": [3.8, 3.2, 2.7]}}}, "in_rev-vdW-DF2": {"apart": {"CH2C(CH2)NCCH2*": "C to 1 Al (×3); N to 1 Al", "CH2C(CH2)N*": "C to 1 Al (×2); N to 2 Al", "CH2C*": "C to 3 Al; C to 1 Al"}, "along_the_path": {"before": {"eV_against_the_top_on_the_structures_mesh": -0.57, "parting_C4–N5_Å": 1.5, "bonded": "C to 1 Al (×3); C to 2 Al; N to 1 Al"}, "top": {"eV_against_the_top_on_the_structures_mesh": 0.0, "parting_C4–N5_Å": 2.14, "bonded": "C to 1 Al (×3); C to 2 Al; N to 1 Al"}, "after": {"eV_against_the_top_on_the_structures_mesh": -1.02, "parting_C4–N5_Å": 2.94, "bonded": "C to 1 Al (×3); C to 3 Al; N to 2 Al"}}, "at_the_top": {"bonds_to_the_slab_Å": {"C1–Al(s)": [2.15], "C4–Al(s)": [1.95, 2.0], "N5–Al(s)": [1.89], "C7–Al(s)": [2.09], "C10–Al(s)": [2.17]}, "own_bonds_Å": {"C1–C4": 1.44, "N5–C6": 1.33, "C6–C7": 1.48, "C6–C10": 1.46}, "bader_charge_e": -3.62, "bader_charges_e": {"C1": -0.49, "C4": -1.25, "N5": -1.36, "C6": 0.53, "C7": -0.58, "C10": -0.53}, "work_function_eV": {"clean": 4.06, "with_it": 4.08}, "largest_move_of_a_slab_atom_Å": 0.58, "wavenumbers_cm-1": "226i 148 181 188 206 314 329 369 377 447 467 515 574 655 680 694 702 862 870 890 954 985 1041 1061 1163 1211 1365 1399 1421 1429 2911 2962 2972 2973 3035 3038", "structure_Å": "C1 0.00 0.00 2.16; H2 0.88 -0.50 2.60; H3 -0.46 0.71 2.86; C4 -0.83 -0.75 1.25; N5 -1.91 -2.53 1.75; C6 -1.41 -3.67 2.21; C7 -2.29 -4.87 2.30; H8 -3.32 -4.63 2.59; H9 -1.87 -5.64 2.97; C10 0.01 -3.94 2.36; H11 0.26 -4.70 3.12; H12 0.63 -3.04 2.50; Al(s) 0.83 1.01 0.45; Al(s) -0.05 -1.90 -0.11; Al(s) -2.13 0.24 0.09; Al(s) -3.14 -2.65 0.31; Al(s) -2.25 -5.67 0.38; Al(s) 0.66 -4.73 0.45"}}, "doubts": ["Some of these results are doubtful; see the notes after them."], "notes_on_the_results": {"doubts": ["CH2C(CH2)NCCH2* moves an atom of the slab by 0.9 Å, so it doesn't simply lie on the face as that was cut.", "CH2C(CH2)N* moves an atom of the slab by 1.01 Å, so it doesn't simply lie on the face as that was cut."]}, "run_times": ["a search for a fragment's poses with the learned potential PET-MAD (100 atoms): 703 s on 16 vCPUs (AMD EPYC).", "a search for a step's saddles with the learned potential PET-MAD (100 atoms): 1,106 s on 16 vCPUs (Intel Xeon).", "rev-vdW-DF2 search for a saddle and its ends in our DFT code, with the learned potential PET-MAD choosing the steps (100 atoms): 1,635 s on 16 vCPUs (Intel Xeon).", "rev-vdW-DF2 relaxation of a slab in our DFT code (88 atoms): 45 s on 16 vCPUs (AMD EPYC).", "rev-vdW-DF2 single point on a slab in our DFT code, with a search for lower electronic states, 3 runs (88 to 100 atoms): 29 to 435 s each on 16 vCPUs (AMD EPYC, Intel Xeon).", "r²SCAN+rVV10 single point on a slab in our DFT code, with a search for lower electronic states, 2 runs (88 to 100 atoms): 112 to 137 s each on 16 vCPUs (AMD EPYC).", "optB88-vdW single point on a slab in our DFT code, with a search for lower electronic states, 2 runs (88 to 100 atoms): 32 to 161 s each on 16 vCPUs (AMD EPYC, Intel Xeon).", "RPBE single point on a slab in our DFT code, with a search for lower electronic states, 2 runs (88 to 100 atoms): 34 to 110 s each on 16 vCPUs (AMD EPYC, Intel Xeon).", "searches for saddles and their ends with a learned potential, and not DFT (100 atoms): 34 s on one shared H100.", "rev-vdW-DF2 force constants of an adsorbate by finite differences in our DFT code, 2 runs (100 atoms): 916 to 1,810 s each on 16 vCPUs (AMD EPYC, Intel Xeon)."]}